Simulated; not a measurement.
{"series": "Cu adatoms at an A step (with a square microfacet) of metals' close-packed faces", "what_changes": "the substrate's metal", "about": "These values are gathered from the members' own records, and the series may have further members that aren't given here. A pair of members is compared in the methods that have both. The methods disagree on it if two put it in opposite orders, each by more than any stated margin, and it's otherwise too close to tell if one is within that margin. Signs are counted likewise. A percentage is null where the mean size is within the margin. Agreement between methods doesn't show that they're right.", "quantities": [{"quantity": "barrier for hopping along the step's foot, in eV", "methods_and_checks": ["Plane-wave PAW in the DFT code. Sites and paths were searched on a learned potential that was corrected to each member's first method, and were converged in every semilocal one, while any hybrid's values are single points. The steps lie only four to six rows apart, and wider terraces weren't tried. That, the slab's thinness and its k-mesh can each move a small value by a large part of itself. A barrier for hopping is the highest saddle on the lowest route that was found from the adatom's lowest site to a copy of it, less that site's energy. Against 5 measured barriers along steps, r²SCAN+rVV10's median error is 35% (0.27 eV), and against 10 measured Ehrlich–Schwoebel barriers it is 0.15 eV (120% of their mean size), with 0.68 eV the worst. PBEsol's are 39% and 136%, and RPBE's 30% and 98%. Always guessing the median measured value would err by 18% and 0.05 eV (44%), so both miss our marks. It was noticed afterwards that one measured descent probably counts from a trap at the step's brink. Counted so, r²SCAN+rVV10's median error falls to 0.10 eV (85%), which still misses. Real steps have kinks, at which descent can be easier."], "members": [{"member": "Mg(0001)", "note": "Its own record lists a doubt, and the adatom is only metastable on the surface.", "r²SCAN+rVV10": 0.562, "PBEsol": 0.533, "RPBE": 0.451}, {"member": "Al(111)", "r²SCAN+rVV10": 0.613, "PBEsol": 0.564, "RPBE": 0.49}, {"member": "Ti(0001)", "note": "Its own record lists a doubt.", "PBEsol": 0.311, "r²SCAN+rVV10": 0.322, "RPBE": 0.267}, {"member": "Co(0001)", "RPBE": 0.261, "r²SCAN+rVV10": 0.239}, {"member": "fcc Co(111)", "RPBE": 0.254, "r²SCAN+rVV10": 0.337}, {"member": "Ni(111)", "RPBE": 0.302, "r²SCAN+rVV10": 0.37}, {"member": "Cu(111)", "r²SCAN+rVV10": 0.348, "PBEsol": 0.355, "RPBE": 0.292}, {"member": "Zn(0001)", "note": "Its own record lists a doubt, and the adatom is only metastable on the surface.", "r²SCAN+rVV10": 0.375, "PBEsol": 0.35, "RPBE": 0.289}, {"member": "Zr(0001)", "note": "Its own record lists a doubt.", "PBEsol": 0.403, "r²SCAN+rVV10": 0.398, "RPBE": 0.358}, {"member": "Ru(0001)", "note": "Its own record lists a doubt.", "PBEsol": 0.55, "r²SCAN+rVV10": 0.538, "RPBE": 0.442}, {"member": "Rh(111)", "note": "Its own record lists a doubt.", "PBEsol": 0.523, "r²SCAN+rVV10": 0.501, "RPBE": 0.426}, {"member": "Pd(111)", "note": "Its own record lists a doubt.", "PBEsol": 0.497, "r²SCAN+rVV10": 0.463, "RPBE": 0.402}, {"member": "Ag(111)", "r²SCAN+rVV10": 0.403, "PBEsol": 0.432, "RPBE": 0.327}, {"member": "Hf(0001)", "note": "Its own record lists a doubt.", "PBEsol": 0.44, "r²SCAN+rVV10": 0.452, "RPBE": 0.371}, {"member": "Re(0001)", "r²SCAN+rVV10": 0.65, "PBEsol": 0.653, "RPBE": 0.539}, {"member": "Os(0001)", "r²SCAN+rVV10": 0.674, "PBEsol": 0.682, "RPBE": 0.559}, {"member": "Ir(111)", "r²SCAN+rVV10": 0.666, "PBEsol": 0.678, "RPBE": 0.559}, {"member": "Pt(111)", "note": "Its own record lists a doubt.", "PBEsol": 0.65, "r²SCAN+rVV10": 0.618, "RPBE": 0.536}, {"member": "Au(111)", "r²SCAN+rVV10": 0.587, "PBEsol": 0.622, "RPBE": 0.508}], "agreement": {"margin": 0.02, "RPBE against r²SCAN+rVV10": {"on_each_member's_sign": {"agree": 19, "disagree": 0}, "on_each_pair's_order": {"agree": 153, "disagree": 0, "too_close_to_tell": 18}, "mean_difference": -0.0781, "mean_absolute_difference_as_percent_of_the_mean_size": 16.8, "mean_absolute_difference_in_changes_between_members_as_percent_of_their_mean_size": 22.6}, "PBEsol against r²SCAN+rVV10": {"on_each_member's_sign": {"agree": 16, "disagree": 0}, "on_each_pair's_order": {"agree": 108, "disagree": 1, "too_close_to_tell": 11}, "mean_difference": 0.00456, "mean_absolute_difference_as_percent_of_the_mean_size": 4.0, "mean_absolute_difference_in_changes_between_members_as_percent_of_their_mean_size": 20.0}}}, {"quantity": "Ehrlich–Schwoebel barrier, by a hop, in eV", "methods_and_checks": ["Plane-wave PAW in the DFT code. Sites and paths were searched on a learned potential that was corrected to each member's first method, and were converged in every semilocal one, while any hybrid's values are single points. The steps lie only four to six rows apart, and wider terraces weren't tried. That, the slab's thinness and its k-mesh can each move a small value by a large part of itself. An Ehrlich–Schwoebel barrier is the descent's saddle less that of the terrace's hop. Against 5 measured barriers along steps, r²SCAN+rVV10's median error is 35% (0.27 eV), and against 10 measured Ehrlich–Schwoebel barriers it is 0.15 eV (120% of their mean size), with 0.68 eV the worst. PBEsol's are 39% and 136%, and RPBE's 30% and 98%. Always guessing the median measured value would err by 18% and 0.05 eV (44%), so both miss our marks. It was noticed afterwards that one measured descent probably counts from a trap at the step's brink. Counted so, r²SCAN+rVV10's median error falls to 0.10 eV (85%), which still misses. Real steps have kinks, at which descent can be easier."], "members": [{"member": "Mg(0001)", "note": "Its own record lists a doubt, and the adatom is only metastable on the surface.", "r²SCAN+rVV10": 0.257, "PBEsol": 0.258, "RPBE": 0.098}, {"member": "Al(111)", "r²SCAN+rVV10": 0.238, "PBEsol": 0.271, "RPBE": 0.113}, {"member": "Ti(0001)", "note": "Its own record lists a doubt.", "PBEsol": 0.836, "RPBE": 0.58}, {"member": "Co(0001)", "RPBE": 0.374, "r²SCAN+rVV10": 0.605}, {"member": "fcc Co(111)", "RPBE": 0.41, "r²SCAN+rVV10": 0.658}, {"member": "Ni(111)", "RPBE": 0.349, "r²SCAN+rVV10": 0.501}, {"member": "Cu(111)", "r²SCAN+rVV10": 0.576, "PBEsol": 0.552, "RPBE": 0.411}, {"member": "Zn(0001)", "note": "Its own record lists a doubt, and the adatom is only metastable on the surface.", "r²SCAN+rVV10": -0.04, "PBEsol": -0.018, "RPBE": -0.033}, {"member": "Zr(0001)", "note": "Its own record lists a doubt.", "PBEsol": 0.718, "r²SCAN+rVV10": 0.682, "RPBE": 0.54}, {"member": "Ru(0001)", "note": "Its own record lists a doubt.", "PBEsol": 0.385, "r²SCAN+rVV10": 0.422, "RPBE": 0.272}, {"member": "Rh(111)", "note": "Its own record lists a doubt.", "PBEsol": 0.342, "r²SCAN+rVV10": 0.378, "RPBE": 0.251}, {"member": "Pd(111)", "note": "Its own record lists a doubt.", "PBEsol": 0.402, "r²SCAN+rVV10": 0.466, "RPBE": 0.322}, {"member": "Ag(111)", "r²SCAN+rVV10": 0.44, "PBEsol": 0.44, "RPBE": 0.284}, {"member": "Hf(0001)", "note": "Its own record lists a doubt.", "PBEsol": 0.675, "r²SCAN+rVV10": 0.639, "RPBE": 0.513}, {"member": "Re(0001)", "r²SCAN+rVV10": 0.279, "PBEsol": 0.276, "RPBE": 0.152}, {"member": "Os(0001)"}, {"member": "Ir(111)", "r²SCAN+rVV10": 0.083, "PBEsol": 0.045, "RPBE": -0.018}, {"member": "Pt(111)", "note": "Its own record lists a doubt.", "PBEsol": 0.035, "r²SCAN+rVV10": 0.081, "RPBE": -0.015}, {"member": "Au(111)", "r²SCAN+rVV10": 0.251, "PBEsol": 0.227, "RPBE": 0.133}]}, {"quantity": "Ehrlich–Schwoebel barrier, by exchange, in eV", "methods_and_checks": ["Plane-wave PAW in the DFT code. Sites and paths were searched on a learned potential that was corrected to each member's first method, and were converged in every semilocal one, while any hybrid's values are single points. The steps lie only four to six rows apart, and wider terraces weren't tried. That, the slab's thinness and its k-mesh can each move a small value by a large part of itself. An Ehrlich–Schwoebel barrier is the descent's saddle less that of the terrace's hop. Against 5 measured barriers along steps, r²SCAN+rVV10's median error is 35% (0.27 eV), and against 10 measured Ehrlich–Schwoebel barriers it is 0.15 eV (120% of their mean size), with 0.68 eV the worst. PBEsol's are 39% and 136%, and RPBE's 30% and 98%. Always guessing the median measured value would err by 18% and 0.05 eV (44%), so both miss our marks. It was noticed afterwards that one measured descent probably counts from a trap at the step's brink. Counted so, r²SCAN+rVV10's median error falls to 0.10 eV (85%), which still misses. Real steps have kinks, at which descent can be easier."], "members": [{"member": "Mg(0001)", "note": "Its own record lists a doubt, and the adatom is only metastable on the surface.", "r²SCAN+rVV10": -0.094, "PBEsol": -0.004, "RPBE": -0.097}, {"member": "Al(111)", "r²SCAN+rVV10": -0.119, "PBEsol": -0.112, "RPBE": -0.134}, {"member": "Ti(0001)", "note": "Its own record lists a doubt.", "PBEsol": 0.346, "RPBE": 0.452}, {"member": "Co(0001)", "RPBE": 0.524, "r²SCAN+rVV10": 0.323}, {"member": "fcc Co(111)", "RPBE": 0.479, "r²SCAN+rVV10": 0.431}, {"member": "Ni(111)", "RPBE": 0.545, "r²SCAN+rVV10": 0.579}, {"member": "Cu(111)", "r²SCAN+rVV10": 0.369, "PBEsol": 0.363, "RPBE": 0.328}, {"member": "Zn(0001)", "note": "Its own record lists a doubt, and the adatom is only metastable on the surface.", "r²SCAN+rVV10": -0.04, "PBEsol": -0.035, "RPBE": -0.033}, {"member": "Zr(0001)", "note": "Its own record lists a doubt.", "PBEsol": 0.237, "r²SCAN+rVV10": 0.351, "RPBE": 0.441}, {"member": "Rh(111)", "note": "Its own record lists a doubt.", "PBEsol": 0.774, "r²SCAN+rVV10": 0.699, "RPBE": 0.708}, {"member": "Pd(111)", "note": "Its own record lists a doubt.", "PBEsol": 0.37, "r²SCAN+rVV10": 0.352, "RPBE": 0.326}, {"member": "Ag(111)", "r²SCAN+rVV10": 0.168, "PBEsol": 0.211, "RPBE": 0.136}, {"member": "Hf(0001)", "note": "Its own record lists a doubt.", "PBEsol": 0.736, "r²SCAN+rVV10": 0.816, "RPBE": 0.911}, {"member": "Re(0001)", "r²SCAN+rVV10": 0.649, "PBEsol": 0.739, "RPBE": 0.775}, {"member": "Pt(111)", "note": "Its own record lists a doubt.", "PBEsol": 0.371, "r²SCAN+rVV10": 0.355, "RPBE": 0.31}, {"member": "Au(111)", "r²SCAN+rVV10": -0.024, "PBEsol": 0.019, "RPBE": -0.054}], "agreement": {"margin": 0.02, "r²SCAN+rVV10 against RPBE": {"on_each_member's_sign": {"agree": 15, "disagree": 0}, "on_each_pair's_order": {"agree": 92, "disagree": 6, "too_close_to_tell": 7}, "mean_difference": -0.0233, "mean_absolute_difference_as_percent_of_the_mean_size": 13.8, "mean_absolute_difference_in_changes_between_members_as_percent_of_their_mean_size": 20.6}, "PBEsol against RPBE": {"on_each_member's_sign": {"agree": 11, "disagree": 0, "too_close_to_tell": 2}, "on_each_pair's_order": {"agree": 63, "disagree": 9, "too_close_to_tell": 6}, "mean_difference": -0.00415, "mean_absolute_difference_as_percent_of_the_mean_size": 21.1, "mean_absolute_difference_in_changes_between_members_as_percent_of_their_mean_size": 26.7}}}, {"quantity": "energy at the step's foot, from the terrace, in eV", "methods_and_checks": ["Plane-wave PAW in the DFT code. Sites and paths were searched on a learned potential that was corrected to each member's first method, and were converged in every semilocal one, while any hybrid's values are single points. The steps lie only four to six rows apart, and wider terraces weren't tried. That, the slab's thinness and its k-mesh can each move a small value by a large part of itself. It is negative where the step's foot binds the adatom more strongly than the terrace does. It wasn't checked against measurements."], "members": [{"member": "Mg(0001)", "note": "Its own record lists a doubt, and the adatom is only metastable on the surface.", "r²SCAN+rVV10": -0.847, "PBEsol": -0.839, "RPBE": -0.691}, {"member": "Al(111)", "r²SCAN+rVV10": -1.051, "PBEsol": -0.968, "RPBE": -0.78}, {"member": "Ti(0001)", "note": "Its own record lists a doubt.", "PBEsol": -0.465, "RPBE": -0.452}, {"member": "Co(0001)", "RPBE": -0.511, "r²SCAN+rVV10": -0.56}, {"member": "fcc Co(111)", "RPBE": -0.5, "r²SCAN+rVV10": -0.556}, {"member": "Ni(111)", "RPBE": -0.617, "r²SCAN+rVV10": -0.804}, {"member": "Cu(111)", "r²SCAN+rVV10": -0.658, "PBEsol": -0.658, "RPBE": -0.481}, {"member": "Zn(0001)", "note": "Its own record lists a doubt, and the adatom is only metastable on the surface.", "PBEsol": -1.12, "RPBE": -0.942}, {"member": "Zr(0001)", "note": "Its own record lists a doubt.", "PBEsol": -0.513, "r²SCAN+rVV10": -0.608, "RPBE": -0.398}, {"member": "Ru(0001)", "note": "Its own record lists a doubt.", "PBEsol": -0.871, "r²SCAN+rVV10": -0.86, "RPBE": -0.695}, {"member": "Rh(111)", "note": "Its own record lists a doubt.", "PBEsol": -0.875, "r²SCAN+rVV10": -0.882, "RPBE": -0.681}, {"member": "Pd(111)", "note": "Its own record lists a doubt.", "PBEsol": -0.796, "r²SCAN+rVV10": -0.793, "RPBE": -0.62}, {"member": "Ag(111)", "r²SCAN+rVV10": -0.648, "PBEsol": -0.634, "RPBE": -0.453}, {"member": "Hf(0001)", "note": "Its own record lists a doubt.", "PBEsol": -0.502, "r²SCAN+rVV10": -0.593, "RPBE": -0.363}, {"member": "Re(0001)", "r²SCAN+rVV10": -0.779, "PBEsol": -0.778, "RPBE": -0.6}, {"member": "Os(0001)"}, {"member": "Ir(111)", "r²SCAN+rVV10": -0.995, "PBEsol": -0.991, "RPBE": -0.778}, {"member": "Pt(111)", "note": "Its own record lists a doubt.", "PBEsol": -0.85, "r²SCAN+rVV10": -0.839, "RPBE": -0.646}, {"member": "Au(111)", "r²SCAN+rVV10": -0.803, "PBEsol": -0.774, "RPBE": -0.586}]}, {"quantity": "adsorption energy at the step's foot, in eV", "methods_and_checks": ["Plane-wave PAW in the DFT code. Sites and paths were searched on a learned potential that was corrected to each member's first method, and were converged in every semilocal one, while any hybrid's values are single points. The steps lie only four to six rows apart, and wider terraces weren't tried. That, the slab's thinness and its k-mesh can each move a small value by a large part of itself. An adsorption energy is from the clean slab and the free atom, and is negative where the atom binds. Against 26 measured adsorption energies of metal atoms, nearly all on metals, r²SCAN+rVV10's median error is 26% (0.53 eV; always guessing the measured median gives 15%), and it binds too strongly in 21. That misses our mark of 10%."], "members": [{"member": "Mg(0001)", "note": "Its own record lists a doubt, and the adatom is only metastable on the surface.", "r²SCAN+rVV10": -3.52, "PBEsol": -3.558, "RPBE": -2.812}, {"member": "Al(111)", "r²SCAN+rVV10": -4.112, "PBEsol": -4.095, "RPBE": -3.19}, {"member": "Ti(0001)", "note": "Its own record lists a doubt.", "PBEsol": -4.359, "r²SCAN+rVV10": -4.35, "RPBE": -3.51}, {"member": "Co(0001)", "RPBE": -3.033, "r²SCAN+rVV10": -3.926}, {"member": "fcc Co(111)", "RPBE": -3.077, "r²SCAN+rVV10": -3.954}, {"member": "Ni(111)", "RPBE": -3.105, "r²SCAN+rVV10": -4.09}, {"member": "Cu(111)", "r²SCAN+rVV10": -3.845, "PBEsol": -3.775, "RPBE": -2.805}, {"member": "Zn(0001)", "note": "Its own record lists a doubt, and the adatom is only metastable on the surface.", "r²SCAN+rVV10": -3.581, "PBEsol": -3.545, "RPBE": -2.656}, {"member": "Zr(0001)", "note": "Its own record lists a doubt.", "PBEsol": -4.357, "r²SCAN+rVV10": -4.371, "RPBE": -3.531}, {"member": "Ru(0001)", "note": "Its own record lists a doubt.", "PBEsol": -4.394, "r²SCAN+rVV10": -4.418, "RPBE": -3.392}, {"member": "Rh(111)", "note": "Its own record lists a doubt.", "PBEsol": -4.281, "r²SCAN+rVV10": -4.324, "RPBE": -3.253}, {"member": "Pd(111)", "note": "Its own record lists a doubt.", "PBEsol": -4.064, "r²SCAN+rVV10": -4.088, "RPBE": -3.038}, {"member": "Ag(111)", "r²SCAN+rVV10": -3.392, "PBEsol": -3.371, "RPBE": -2.401}, {"member": "Hf(0001)", "note": "Its own record lists a doubt.", "PBEsol": -4.452, "r²SCAN+rVV10": -4.549, "RPBE": -3.604}, {"member": "Re(0001)", "r²SCAN+rVV10": -4.486, "PBEsol": -4.464, "RPBE": -3.478}, {"member": "Os(0001)", "r²SCAN+rVV10": -4.709, "PBEsol": -4.643, "RPBE": -3.628}, {"member": "Ir(111)", "r²SCAN+rVV10": -4.67, "PBEsol": -4.574, "RPBE": -3.541}, {"member": "Pt(111)", "note": "Its own record lists a doubt.", "PBEsol": -4.355, "r²SCAN+rVV10": -4.436, "RPBE": -3.328}, {"member": "Au(111)", "r²SCAN+rVV10": -3.798, "PBEsol": -3.728, "RPBE": -2.725}], "agreement": {"margin": 0.02, "all methods": {"on_each_member's_sign": {"agree": 19, "disagree": 0}, "on_each_pair's_order": {"agree": 154, "disagree": 10, "too_close_to_tell": 7}}, "RPBE against r²SCAN+rVV10": {"on_each_member's_sign": {"agree": 19, "disagree": 0}, "on_each_pair's_order": {"agree": 156, "disagree": 10, "too_close_to_tell": 5}, "mean_difference": 0.974, "mean_absolute_difference_as_percent_of_the_mean_size": 23.5, "mean_absolute_difference_in_changes_between_members_as_percent_of_their_mean_size": 27.6}, "PBEsol against r²SCAN+rVV10": {"on_each_member's_sign": {"agree": 16, "disagree": 0}, "on_each_pair's_order": {"agree": 114, "disagree": 0, "too_close_to_tell": 6}, "mean_difference": 0.0396, "mean_absolute_difference_as_percent_of_the_mean_size": 1.1, "mean_absolute_difference_in_changes_between_members_as_percent_of_their_mean_size": 9.0}}}]}